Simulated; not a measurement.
{"formula": "K2NaLiSe2", "space_group": "Ibam", "property": "orbital make-up of the electronic states", "method": {"name": "r²SCAN+rVV10, with Löwdin's projections of the states", "program": "our DFT code", "known_error": "In our tests on 61 crystals, our DFT code and VASP agreed within 0.05 eV on a centre and 1 point on a share nine times in ten, but another choice of orbitals often changes a share by 10 to 60% of itself, and typically moves a centre by 0.1 eV, or by 0.3 for an early metal's d and 0.7 for a metal's p."}, "notes": ["Our DFT code projects the states on free atoms' orbitals, made orthogonal by Löwdin's method, and our own script averages over energy, so counts and shares are approximate.", "A shell's centre is the mean energy of the middle 80% of its filled states, over all its element's atoms, and its marks are the means around their 10% and 90% points. Its count includes its share of the bonds, so a formally empty shell has one too.", "Energies are from the valence-band top, and states are counted down to −17 eV. A shell may have gaps between its marks, so its centre is a mean and needn't be a level. Weight in a distant band can pull a mark far out, and the centre too.", "The shares of the highest filled and the lowest empty state are means over any states that are degenerate with them. Those within 0.3 eV can differ, since a flatter band nearby can outweigh that state.", "These states are calculated without spin–orbit coupling, which would split Se 4p.", "The remaining notes are on the crystal's structure and ground state.", "The gap in r²SCAN+rVV10 is typically 20 to 30% too narrow, by our tests."], "caution": "Some of these results are doubtful; see the notes after them.", "values": {"filled_shells": {"K 3p": {"electrons_per_atom": 6.0, "centre_eV": -13.41, "lower_mark_eV": -13.5, "upper_mark_eV": -13.3}, "Se 4p": {"electrons_per_atom": 5.4, "centre_eV": -0.81, "lower_mark_eV": -1.6, "upper_mark_eV": -0.2}}, "shares_within_0.3_eV_of_the_valence_band_top_percent": {"Se 4p": 97, "the rest": 3}, "shares_within_0.3_eV_of_the_conduction_band_bottom_percent": {"Se 4p": 5, "the rest": 95}, "shares_of_the_highest_filled_state_percent": {"Se 4p": 98, "the rest": 2}, "shares_of_the_lowest_empty_state_percent": {"Se 4p": 1, "the rest": 99}}, "structure": {"cell": {"a": 6.558, "b": 14.719, "c": 6.501}, "sites": [["K", "8j", 0.2491, 0.3274, 0], ["Na", "4a", 0, 0, 0.25], ["Li", "4b", 0.5, 0, 0.25], ["Se", "8j", 0.2296, 0.6032, 0]], "relaxed_in": "r²SCAN+rVV10", "starting_structure": "a calculated one from the Alexandria database"}, "ground_state": {"method": "r²SCAN+rVV10", "program": "our DFT code", "energy_above_hull_meV_per_atom": 17, "magnetic_order": "none"}, "notes_on_the_results": {"notes": ["The highest energy at which K 3p holds most of the states is −13.31 eV, and the next band begins 2.15 eV above that.", "The rest of the states lies in shells that aren't named, such as most elements' outer s, or in no orbital, as between the atoms. At the conduction-band bottom it is so large that the named shells are a poor description. Most metals' empty p shells aren't projected on, so their neighbours' counts and shares take in part of that weight."]}, "run_times": {"this_property": ["Our DFT code, r²SCAN+rVV10 single point with density of states (12 atoms, 5×5×5 k-mesh, 10×10×10 k-mesh for the density of states): 20 s on 16 vCPUs (AMD EPYC)."]}}